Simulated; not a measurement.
{"formula": "CaYMg14", "space_group": "P-6m2", "property": "electric field gradients and quadrupole couplings", "method": {"name": "r²SCAN", "program": "dft", "known_error": "In our tests on 74 crystals, 83 quadrupole couplings of various elements lay typically 10% from the measured ones, and within 25% four times in five, though small ones can be far off."}, "notes": ["The gradients are for atoms at rest. Vzz is the tensor's principal value of largest size. A coupling is the size of eQVzz/h, for the isotope's tabulated quadrupole moment Q (Stone, IAEA, INDC(NDS)-0833, 2021). A site's number counts its element's sites in the structure's order."], "caution": "Some of these results are doubtful; see the notes after them.", "values": {"sites": {"Ca": {"Vzz_1e21_V_per_m2": 1.5, "asymmetry": 0.0, "isotope": "43Ca", "quadrupole_coupling_size_MHz": 1.48, "highest_NQR_line_MHz": 0.318}, "Y": {"Vzz_1e21_V_per_m2": 3.14, "asymmetry": 0.0}, "Mg1": {"Vzz_1e21_V_per_m2": -0.19, "asymmetry": 0.0, "Vzz_axis": "along c", "isotope": "25Mg", "quadrupole_coupling_size_MHz": 0.913, "highest_NQR_line_MHz": 0.274}, "Mg2": {"Vzz_1e21_V_per_m2": -0.52, "asymmetry": 0.87, "Vzz_axis": "at right angles to c (towards a neighbouring Ca)", "isotope": "25Mg", "quadrupole_coupling_size_MHz": 2.52, "highest_NQR_line_MHz": 0.682}, "Mg3": {"Vzz_1e21_V_per_m2": -1.19, "asymmetry": 0.32, "Vzz_axis": "at right angles to c (towards a neighbouring Y)", "isotope": "25Mg", "quadrupole_coupling_size_MHz": 5.72, "highest_NQR_line_MHz": 1.68}, "Mg4": {"Vzz_1e21_V_per_m2": -0.42, "asymmetry": 0.34, "Vzz_axis": "at 47° to its shortest bond (to Mg)", "isotope": "25Mg", "quadrupole_coupling_size_MHz": 2.02, "highest_NQR_line_MHz": 0.594}}}, "structure": {"cell": {"a": 6.617, "c": 10.355}, "sites": [["Ca", "1a", 0, 0, 0], ["Y", "1b", 0, 0, 0.5], ["Mg", "2h", "1/3", "2/3", 0.2522], ["Mg", "3j", 0.503, 0.497, 0], ["Mg", "3k", 0.5044, 0.4956, 0.5], ["Mg", "6n", 0.8291, 0.1709, 0.2524]], "relaxed_in": "r²SCAN", "starting_structure": "a calculated one from the Alexandria database"}, "ground_state": {"method": "r²SCAN", "program": "dft", "energy_above_hull_meV_per_atom": 56, "magnetic_order": "none"}, "notes_on_the_results": {"notes": ["At Ca and Y, a coarser mesh of k-points may change the gradient by up to a quarter, or by 0.04 × 10²¹ V/m² where it is small.", "Where the asymmetry is near 1, Vzz's sign and axis say little.", "The remaining notes are on the crystal's structure and ground state.", "Learned potentials relaxed some other structures of this formula and put them higher, and DFT didn't calculate them, so one may still be lower."]}, "run_times": {"this_property": ["r²SCAN single point with electric field gradients (16 atoms, 600 k-points): 18 s on 16 vCPUs (AMD EPYC).", "r²SCAN single point with electric field gradients (16 atoms, 320 k-points): 32 s on 4 vCPUs (AMD EPYC).", "Together these used 6.9 vCPU-minutes."]}}